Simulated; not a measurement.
{"series": "Guests on sites of Au at the coherent twin boundary on (1 1 1) in fcc Au", "what_changes": "the guest", "about": "These values are gathered from the members' own records, and the series may have further members that aren't given here. A pair of members is compared in the methods that have both. The methods disagree on it if two put it in opposite orders, each by more than any stated margin, and it's otherwise too close to tell if one is within that margin. Signs are counted likewise. A percentage is null where the mean size is within the margin. Agreement between methods doesn't show that they're right.", "quantities": [{"quantity": "the segregation energy on the site nearest the fault's middle, in eV", "methods_and_checks": ["Each energy is against a site far from the fault, and is negative where the fault binds the guest. r²SCAN relaxed a member in our DFT code, with plane waves and PAW, and any other functional is a single point on that structure, scaled to its own volume but for HSE06 and TASK. No segregation energy has been checked directly. The changes that they imply in an intrinsic fault's energy missed their check against four measured alloys of Cu and Ag, with 5 to 10% of solute: all fell, as measured, but the median error was 75% (8 mJ/m²), and the three of Cu fell too far."], "members": [{"member": "Ti on a site of Au", "r2SCAN": 0.075, "PBEsol": 0.071, "RPBE": 0.057}, {"member": "V on a site of Au", "note": "In r²SCAN our DFT code warned of lowered_symmetry.", "r2SCAN": 0.066, "PBEsol": 0.064, "RPBE": 0.043}, {"member": "Cr on a site of Au", "r2SCAN": 0.032, "PBEsol": 0.04, "RPBE": 0.026}, {"member": "Mn on a site of Au", "note": "r²SCAN in VASP gave no result, as its run crashed, or ran out of time or memory.", "r2SCAN": 0.014, "PBEsol": 0.026, "RPBE": 0.015}, {"member": "Fe on a site of Au", "note": "In r²SCAN our DFT code warned of lowered_symmetry. In RPBE our DFT code warned of lowered_symmetry.", "r2SCAN": 0.046, "PBEsol": 0.064, "RPBE": 0.047}, {"member": "Co on a site of Au", "note": "In r²SCAN our DFT code warned of lowered_symmetry. In RPBE our DFT code warned of lowered_symmetry.", "r2SCAN": 0.067, "PBEsol": 0.057, "RPBE": 0.05}, {"member": "Ni on a site of Au", "r2SCAN": 0.052, "PBEsol": 0.051, "RPBE": 0.04}, {"member": "Ge on a site of Au", "r2SCAN": -0.026, "PBEsol": -0.041, "RPBE": -0.021}, {"member": "Nb on a site of Au", "r2SCAN": 0.083, "PBEsol": 0.079, "RPBE": 0.069}, {"member": "Mo on a site of Au", "note": "In PBEsol the largest moments at the main sites are 1.1, 1.2 and 1.24 μB, unlike r²SCAN's, so its energies are of another magnetic state.", "r2SCAN": 0.063, "PBEsol": 0.09, "RPBE": 0.061}, {"member": "Ru on a site of Au", "note": "In PBEsol the largest moments at the main sites are 0, 0 and 0 μB, unlike r²SCAN's, so its energies are of another magnetic state.", "r2SCAN": 0.111, "PBEsol": 0.088, "RPBE": 0.064}, {"member": "Rh on a site of Au", "r2SCAN": 0.065, "PBEsol": 0.071, "RPBE": 0.054}, {"member": "Ta on a site of Au", "r2SCAN": 0.078, "PBEsol": 0.073, "RPBE": 0.064}, {"member": "W on a site of Au", "note": "In PBEsol the largest moments at the main sites are 0, 0 and 0 μB, unlike r²SCAN's, so its energies are of another magnetic state.", "r2SCAN": 0.084, "PBEsol": 0.091, "RPBE": 0.076}, {"member": "Re on a site of Au", "note": "In PBEsol the largest moments at the main sites are 0, 0 and 0.33 μB, unlike r²SCAN's, so its energies are of another magnetic state.", "r2SCAN": 0.097, "PBEsol": 0.095, "RPBE": 0.081}, {"member": "Os on a site of Au", "note": "In PBEsol the largest moments at the main sites are 0, 0 and 0 μB, unlike r²SCAN's, so its energies are of another magnetic state. In RPBE the largest moments at the main sites are 0, 0 and 0.09 μB, unlike r²SCAN's, so its energies are of another magnetic state.", "r2SCAN": 0.079, "PBEsol": 0.088, "RPBE": 0.065}], "agreement": {"margin": 0.01, "all methods": {"on_each_member's_sign": {"agree": 16, "disagree": 0}, "on_each_pair's_order": {"agree": 74, "disagree": 5, "too_close_to_tell": 41}}, "PBEsol against r2SCAN": {"on_each_member's_sign": {"agree": 16, "disagree": 0}, "on_each_pair's_order": {"agree": 78, "disagree": 3, "too_close_to_tell": 39}, "mean_difference": 0.00131, "mean_absolute_difference_as_percent_of_the_mean_size": 14.7, "mean_absolute_difference_in_changes_between_members_as_percent_of_their_mean_size": 39.5}, "RPBE against r2SCAN": {"on_each_member's_sign": {"agree": 16, "disagree": 0}, "on_each_pair's_order": {"agree": 80, "disagree": 2, "too_close_to_tell": 38}, "mean_difference": -0.0122, "mean_absolute_difference_as_percent_of_the_mean_size": 20.1, "mean_absolute_difference_in_changes_between_members_as_percent_of_their_mean_size": 35.7}}}, {"quantity": "the segregation energy on the next site, 2.4 Å from the fault's middle, in eV", "methods_and_checks": ["Each energy is against a site far from the fault, and is negative where the fault binds the guest. r²SCAN relaxed a member in our DFT code, with plane waves and PAW, and any other functional is a single point on that structure, scaled to its own volume but for HSE06 and TASK. No segregation energy has been checked directly. The changes that they imply in an intrinsic fault's energy missed their check against four measured alloys of Cu and Ag, with 5 to 10% of solute: all fell, as measured, but the median error was 75% (8 mJ/m²), and the three of Cu fell too far."], "members": [{"member": "Ti on a site of Au", "r2SCAN": 0.011, "PBEsol": 0.018, "RPBE": 0.01}, {"member": "V on a site of Au", "note": "In r²SCAN our DFT code warned of lowered_symmetry.", "r2SCAN": 0.01, "PBEsol": 0.028, "RPBE": 0.018}, {"member": "Cr on a site of Au", "r2SCAN": 0.007, "PBEsol": 0.011, "RPBE": 0.007}, {"member": "Mn on a site of Au", "note": "r²SCAN in VASP gave no result, as its run crashed, or ran out of time or memory.", "r2SCAN": -0.001, "PBEsol": 0.003, "RPBE": 0.0}, {"member": "Fe on a site of Au", "note": "In r²SCAN our DFT code warned of lowered_symmetry. In RPBE our DFT code warned of lowered_symmetry.", "r2SCAN": 0.009, "PBEsol": 0.022, "RPBE": 0.012}, {"member": "Co on a site of Au", "note": "In r²SCAN our DFT code warned of lowered_symmetry. In RPBE our DFT code warned of lowered_symmetry.", "r2SCAN": 0.012, "PBEsol": 0.036, "RPBE": 0.015}, {"member": "Ni on a site of Au", "r2SCAN": 0.027, "PBEsol": 0.03, "RPBE": 0.023}, {"member": "Ge on a site of Au", "r2SCAN": -0.017, "PBEsol": -0.033, "RPBE": -0.013}, {"member": "Nb on a site of Au", "r2SCAN": 0.023, "PBEsol": 0.03, "RPBE": 0.02}, {"member": "Mo on a site of Au", "note": "In PBEsol the largest moments at the main sites are 1.1, 1.2 and 1.24 μB, unlike r²SCAN's, so its energies are of another magnetic state.", "r2SCAN": 0.019, "PBEsol": 0.045, "RPBE": 0.022}, {"member": "Ru on a site of Au", "note": "In PBEsol the largest moments at the main sites are 0, 0 and 0 μB, unlike r²SCAN's, so its energies are of another magnetic state.", "r2SCAN": 0.032, "PBEsol": 0.064, "RPBE": 0.042}, {"member": "Rh on a site of Au", "r2SCAN": 0.039, "PBEsol": 0.044, "RPBE": 0.034}, {"member": "Ta on a site of Au", "r2SCAN": 0.016, "PBEsol": 0.022, "RPBE": 0.013}, {"member": "W on a site of Au", "note": "In PBEsol the largest moments at the main sites are 0, 0 and 0 μB, unlike r²SCAN's, so its energies are of another magnetic state.", "r2SCAN": 0.035, "PBEsol": 0.051, "RPBE": 0.035}, {"member": "Re on a site of Au", "note": "In PBEsol the largest moments at the main sites are 0, 0 and 0.33 μB, unlike r²SCAN's, so its energies are of another magnetic state.", "r2SCAN": 0.028, "PBEsol": 0.068, "RPBE": 0.031}, {"member": "Os on a site of Au", "note": "In PBEsol the largest moments at the main sites are 0, 0 and 0 μB, unlike r²SCAN's, so its energies are of another magnetic state. In RPBE the largest moments at the main sites are 0, 0 and 0.09 μB, unlike r²SCAN's, so its energies are of another magnetic state.", "r2SCAN": 0.051, "PBEsol": 0.065, "RPBE": 0.056}], "agreement": {"margin": 0.01, "all methods": {"on_each_member's_sign": {"agree": 11, "disagree": 0, "too_close_to_tell": 5}, "on_each_pair's_order": {"agree": 68, "disagree": 1, "too_close_to_tell": 51}}, "PBEsol against r2SCAN": {"on_each_member's_sign": {"agree": 12, "disagree": 0, "too_close_to_tell": 4}, "on_each_pair's_order": {"agree": 70, "disagree": 1, "too_close_to_tell": 49}, "mean_difference": 0.0127, "mean_absolute_difference_as_percent_of_the_mean_size": 69.7, "mean_absolute_difference_in_changes_between_members_as_percent_of_their_mean_size": 78.7}, "RPBE against r2SCAN": {"on_each_member's_sign": {"agree": 11, "disagree": 0, "too_close_to_tell": 5}, "on_each_pair's_order": {"agree": 74, "disagree": 0, "too_close_to_tell": 46}, "mean_difference": 0.0015, "mean_absolute_difference_as_percent_of_the_mean_size": 16.6, "mean_absolute_difference_in_changes_between_members_as_percent_of_their_mean_size": 25.5}}}]}